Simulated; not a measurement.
{"fragment": "CCHCH2CC", "formula": "C5H3", "face": "Ru(0001)", "about": "Part of a network of reactions for the thermal atomic layer deposition of Ru on itself. The slab was cut from the crystal at rev-vdW-DF2's lattice (a = 2.711, c = 4.276 Å), and is 6.4 Å thick, with its lowest 50% of atoms held. In rev-vdW-DF2's tests of this slab with Cl, CO and an adatom, a finer k-mesh than the energies' moved an energy of adsorption by up to 0.01 eV (0.5%), a wider cell (where the site was the same) by 0.01 eV (0.6%), and more held layers by 0.07 eV (3.3%), where the percentages are of those energies' mean size.", "method": "Plane-wave PAW DFT. rev-vdW-DF2 made the structures and vibrations, from starts that learned potentials proposed, and r²SCAN+rVV10, optB88-vdW and RPBE are single points on those structures. optB88-vdW is close kin to rev-vdW-DF2, so their agreement shows little, and RPBE has no dispersion, so it binds large fragments too weakly. A star marks what is adsorbed. Each fragment is alone in its cell on a clean face, where a film that grows is crowded and rough. Energies are electronic, with no zero-point energy unless they say so. The slab is Ru64, with its lowest 32 atoms held, in a cell of 1.02 nm² by 22.5 Å, with a dipole correction. Its k-mesh is 2×2 shifted for structures and 3×3 shifted for energies, which are extrapolated from a Gaussian smearing of 0.2 eV. Each energy had a search for lower electronic states. rev-vdW-DF2's also tested for a magnet, and the other methods have spin only where it found one. Free molecules and solids were relaxed in rev-vdW-DF2 too, in cells and meshes of their own, and each method has one cutoff for them and the slab. Atoms count as bonded within 1.22 times the sum of their covalent radii plus 0.1 Å, and hollows of different stacking aren't told apart. Wavenumbers are with the slab held still, so by the reduced mass the stretch of a bond to one of its atoms is too low, by up to about half where that atom is much the lighter.", "search": "The learned potential PET-MAD relaxed 112 starts, which were made by docking it at random sites. It then tried 96 changes to the lowest. Another learned potential relaxed 144 more starts. DFT relaxed 5 of the proposed structures.", "known_errors": ["Against 9 binding energies of H, O and small molecules on Ru, Rh and Ir, derived from measurements, the mean absolute error was 0.33 eV (29% of the mean size) in rev-vdW-DF2, 0.49 (43%) in r²SCAN+rVV10, 0.33 (29%) in optB88-vdW and 0.29 (25%) in RPBE. In rev-vdW-DF2, all of them were too strong. RPBE's error is mostly that of NH₃ and two alkanes, which it binds too weakly or not at all. In rev-vdW-DF2, 7 differences between them of over 0.2 eV (0.61 on average) were 25% off, and 100% had the right sign. So rev-vdW-DF2 missed our pass mark (0.2 eV and 25%, with differences under 50% off and 85% right in sign). Trends between faces are barely tested. No measured case had a halogen, a precursor or a large ligand, or was on Mo or a compound.", "A random 75 early fragments were searched again, about three times as hard and from another seed. In rev-vdW-DF2 that found a state over 0.1 eV lower (3% of a mean formation energy) in 6 of them, by at most 0.8 eV. The larger ones among them had had about 50 to 65 starts on PET-MAD, where later ones have 112."], "formation_energy_eV": {"reaction": "5 CH4(g) → CCHCH2CC* + 8.5 H2(g)", "rev-vdW-DF2": 4.66, "r²SCAN+rVV10": 5.19, "optB88-vdW": 4.83, "RPBE": 6.4, "range": "1.74 eV, 33% of their mean size (0.53 eV without RPBE)", "signs": "agree"}, "in_rev-vdW-DF2": {"bonded": "C to 3 Ru (×2); C to 2 Ru; C to 1 Ru", "bonds_to_the_slab_Å": {"C1–Ru(s)": [1.95, 2.23, 2.24], "C2–Ru(s)": [2.15, 2.28], "C6–Ru(s)": [2.23], "C8–Ru(s)": [2.0, 2.03, 2.09]}, "own_bonds_Å": {"C1–C2": 1.33, "C2–C3": 1.49, "C3–H4": 1.1, "C3–H5": 1.11, "C3–C6": 1.53, "C6–H7": 1.1, "C6–C8": 1.42}, "bader_charge_e": -1.08, "bader_charges_e": {"C1": -0.4, "C2": -0.31, "C3": 0.1, "H4": 0.04, "H5": 0.04, "C6": -0.1, "H7": 0.04, "C8": -0.5}, "work_function_eV": {"clean": 5.3, "with_it": 4.8}, "d_band_centre_of_the_bonded_atoms_when_clean_eV": -1.46, "largest_move_of_a_slab_atom_Å": 0.12, "wavenumbers_cm-1": "140 232 238 282 293 335 374 459 489 546 628 789 843 881 958 1144 1194 1238 1324 1387 1582 2899 2958 3017", "poses_and_their_eV_above_it_on_the_structures_mesh": [["C to 3 Ru (×2); C to 2 Ru; C to 1 Ru", 0.0], ["C to 3 Ru (×2); C to 2 Ru; C to 1 Ru", 0.03], ["C to 3 Ru (×2); C to 2 Ru; C to 1 Ru", 0.1], ["C to 3 Ru (×2); C to 2 Ru; C to 1 Ru", 0.18]], "structure_Å": "C1 0.00 0.00 1.49; C2 -1.05 -0.76 1.79; C3 -1.88 -1.43 2.83; H4 -2.28 -0.68 3.52; H5 -1.24 -2.12 3.42; C6 -3.05 -2.18 2.18; H7 -4.01 -2.06 2.70; C8 -2.92 -3.28 1.30; Ru(s) -1.60 0.64 0.08; Ru(s) -0.22 -1.68 0.03; Ru(s) 1.15 0.69 0.07; Ru(s) -2.99 -1.64 0.02; Ru(s) -4.36 -4.07 0.09; Ru(s) -1.52 -4.05 0.09"}, "run_times": ["a search for a fragment's poses with the learned potential PET-MAD (72 atoms): 471 s on 16 vCPUs (AMD EPYC).", "relaxations with a learned potential, and not DFT (72 atoms): 13 s on one shared H100.", "rev-vdW-DF2 relaxation of a slab, 6 runs (64 to 72 atoms): 29 to 108 s each on 16 vCPUs (AMD EPYC, Intel Xeon).", "rev-vdW-DF2 single point on a slab, with a search for lower electronic states, 3 runs (64 to 72 atoms): 16 to 356 s each on 16 vCPUs (AMD EPYC).", "r²SCAN+rVV10 single point on a slab, with a search for lower electronic states, 2 runs (64 to 72 atoms): 130 to 262 s each on 16 vCPUs (AMD EPYC, Intel Xeon).", "optB88-vdW single point on a slab, with a search for lower electronic states, 2 runs (64 to 72 atoms): 32 to 61 s each on 16 vCPUs (AMD EPYC).", "RPBE single point on a slab, with a search for lower electronic states, 2 runs (64 to 72 atoms): 24 to 48 s each on 16 vCPUs (AMD EPYC).", "rev-vdW-DF2 force constants of an adsorbate by finite differences in the DFT code, 2 runs (72 atoms): 331 to 959 s each on 16 vCPUs (AMD EPYC, Intel Xeon)."]}